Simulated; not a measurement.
{"formula": "HfPdAuGa", "space_group": "F-43m", "property": "relaxed structure and formation energy", "method": {"name": "r²SCAN", "program": "our DFT code", "known_error": "On alloys and other crystals with few anions or none in our tests, it missed measured formation enthalpies by 0.05 eV per atom and volumes by 1.5% on average. Its competing phases and elements may have used any of our builds. Put on one zero, their energies agreed within 0.13 meV per atom in nine of ten, but about one magnetic run in fifty ended in another state."}, "notes": ["A learned potential took the relaxation's first steps, and DFT finished it. No distortion of lower symmetry was looked for, except any that an order of spins or orbitals brings, so the crystal may be unstable against one.", "The values with spin–orbit coupling rest on a further run, with no atom moved. All the others leave it out. In our tests on six compounds, our DFT code and VASP differed by 0.01 eV per atom on average in the coupling's effect on the formation energy.", "The hull is built from a list of measured and predicted phases of these elements, in the same method. Most of those were relaxed by a learned potential and then loosely by DFT, which in a few left the potential's cell as it was.", "In our tests the cohesive energies of 22 transition metals missed by 0.4 eV per atom on average, and a compound carries its elements' errors in proportion.", "The states at the Fermi level are averaged over about 0.1 eV.", "Our list of phases has no other structure of this formula, so none was compared."], "values": {"formation_energy_eV_per_atom": -0.569, "energy_above_hull_meV_per_atom": 116, "cohesive_energy_eV_per_atom": 4.75, "band_gap_eV": 0.0, "states_at_fermi_level_per_eV_per_atom": 0.37, "unenhanced_sommerfeld_coefficient_mJ_per_K2_per_mol_of_atoms": 0.87, "density_g_per_cm3": 13.48, "volume_Å3_per_atom": 16.99, "magnetic_order": "none", "formation_energy_with_spin_orbit_eV_per_atom": -0.582, "band_gap_with_spin_orbit_eV": 0.0, "states_at_fermi_level_with_spin_orbit_per_eV_per_atom": 0.37, "dimensions_of_bonding": 3, "is_polar": false, "nearest_neighbours_Å": {"Hf–Au": 2.8, "Hf–Pd": 2.8, "Pd–Ga": 2.8}, "neighbours": {"Hf": "4 Pd at 2.80 Å, 4 Au at 2.80 Å and 6 Ga at 3.24 Å", "Pd": "4 Ga at 2.80 Å, 4 Hf at 2.80 Å and 6 Au at 3.24 Å", "Au": "4 Hf at 2.80 Å, 4 Ga at 2.80 Å and 6 Pd at 3.24 Å", "Ga": "4 Pd at 2.80 Å, 4 Au at 2.80 Å and 6 Hf at 3.24 Å"}, "lowest_mixture_of_other_formulas": [{"formula": "Hf2PdAu3", "space_group": "P4mm", "share_of_atoms": 0.5, "formation_energy_eV_per_atom": -0.725, "structure_is_from": "OQMD"}, {"formula": "PdGa", "space_group": "P2_13", "share_of_atoms": 0.278, "formation_energy_eV_per_atom": -0.656, "structure_is_from": "the Materials Project"}, {"formula": "Hf2Ga3", "space_group": "Fdd2", "share_of_atoms": 0.139, "formation_energy_eV_per_atom": -0.561, "structure_is_from": "the Materials Project"}, {"formula": "HfPdGa", "space_group": "P-62c", "share_of_atoms": 0.083, "formation_energy_eV_per_atom": -0.749, "structure_is_from": "the Materials Project"}], "energy_above_that_mixture_meV_per_atom": 116}, "structure": {"cell": {"a": 6.478}, "sites": [["Hf", "4a", 0, 0, 0], ["Pd", "4c", 0.25, 0.25, 0.25], ["Au", "4d", 0.75, 0.75, 0.75], ["Ga", "4b", 0.5, 0.5, 0.5]], "relaxed_in": "r²SCAN", "before_relaxation": {"source": "a calculated one from the Alexandria database", "space_group": "F-43m", "cell": {"a": 6.526}, "sites": [["Hf", "4a", 0, 0, 0], ["Pd", "4c", 0.25, 0.25, 0.25], ["Au", "4d", 0.75, 0.75, 0.75], ["Ga", "4b", 0.5, 0.5, 0.5]]}}, "notes_on_the_results": {"notes": ["The formation energy is relative to hcp Hf, fcc Pd (ferromagnetic in r²SCAN, unlike the real metal; the moments lower that metal by about 10 meV per Pd atom), fcc Au and α-Ga.", "No lower state came from starting with parallel or opposed spins."]}, "run_times": {"relaxation_and_ground_state": ["The learned potential PET-MAD, first guess at the structure, which DFT may not use (4 atoms): 20 s on 4 vCPUs (AMD EPYC).", "Our DFT code, r²SCAN single point, 7 runs: from 8 s (4 atoms, 8×8×8 k-mesh, light settings) to 25 s (8 atoms, 256 k-points, spin-polarised, light settings) on 4 vCPUs (Intel Xeon), summing to 1.7 min.", "Our DFT code, r²SCAN relaxation, 2 runs (4 atoms, 4 steps): 11 s (8×8×8 k-mesh) and 28 s (15×15×15 k-mesh) on 4 vCPUs (Intel Xeon).", "Our DFT code, r²SCAN single point with band energies (4 atoms, 9×9×9 k-mesh, bands at 108 k-points): 23 s on 4 vCPUs (Intel Xeon).", "Our DFT code, r²SCAN single point with density of states (4 atoms, 2,000 k-points): 22 s on 4 vCPUs (Intel Xeon).", "Our DFT code, r²SCAN+SOC single point with density of states (4 atoms, 2,000 k-points): 20 s on 16 vCPUs (Intel Xeon).", "Together these used 19 vCPU-minutes."]}}